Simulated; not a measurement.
{"formula": "Rb2ZnF4", "space_group": "I4/mmm", "property": "electric field gradients and quadrupole couplings", "method": {"name": "r²SCAN", "program": "dft", "known_error": "In our tests on 74 crystals, 83 quadrupole couplings of various elements lay typically 10% from the measured ones, and within 25% four times in five, though small ones can be far off."}, "notes": ["The gradients are for atoms at rest. Vzz is the tensor's principal value of largest size. A coupling is the size of eQVzz/h, for the isotope's tabulated quadrupole moment Q (Stone, IAEA, INDC(NDS)-0833, 2021). A site's number counts its element's sites in the structure's order.", "The remaining notes are on the crystal's structure and ground state.", "The gap of a halide in r²SCAN is typically 25 to 35% too narrow, by our tests."], "values": {"sites": {"Rb": {"Vzz_1e21_V_per_m2": -0.38, "asymmetry": 0.0, "isotope": "87Rb", "quadrupole_coupling_size_MHz": 1.23, "highest_NQR_line_MHz": 0.616}, "Zn": {"Vzz_1e21_V_per_m2": -3.12, "asymmetry": 0.0, "Vzz_axis": "along c (towards a neighbouring F)", "isotope": "67Zn", "quadrupole_coupling_size_MHz": 9.19, "highest_NQR_line_MHz": 2.76}, "F1": {"Vzz_1e21_V_per_m2": 8.9, "asymmetry": 0.05}, "F2": {"Vzz_1e21_V_per_m2": 5.7, "asymmetry": 0.0}}}, "structure": {"cell": {"a": 4.131, "c": 13.675}, "sites": [["Rb", "4e", 0, 0, 0.3538], ["Zn", "2a", 0, 0, 0], ["F", "4c", 0, 0.5, 0], ["F", "4e", 0, 0, 0.147]], "relaxed_in": "r²SCAN", "starting_structure": "a calculated one from the Materials Project"}, "ground_state": {"method": "r²SCAN", "program": "dft", "energy_above_hull_meV_per_atom": 0, "magnetic_order": "none"}, "run_times": {"this_property": ["r²SCAN single point with electric field gradients (7 atoms, 400 k-points): 8 s on 4 vCPUs (Intel Xeon)."]}}